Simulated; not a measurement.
{"formula": "Y2MnN3", "space_group": "Immm", "property": "relaxed structure and formation energy", "method": {"name": "r²SCAN", "program": "dft", "known_error": "On compounds other than oxides and halides in our tests, it missed measured formation enthalpies by 0.06 eV per atom and volumes by 1.6% on average. Its competing phases and elements may have used any of our builds. Put on one zero, their energies agreed within 0.13 meV per atom in nine of ten, but about one magnetic run in fifty ended in another state."}, "notes": ["A learned potential took the relaxation's first steps, and DFT finished it. No distortion of lower symmetry was looked for, except any that an order of spins or orbitals brings, so the crystal may be unstable against one.", "The hull is built from a list of measured and predicted phases of these elements, in the same method. Most of those were relaxed by a learned potential and then loosely by DFT, which in a few left the potential's cell as it was.", "In our tests the cohesive energies of 22 transition metals missed by 0.4 eV per atom on average, and a compound carries its elements' errors in proportion.", "A label such as N1 counts that element's sites, in the structure's order.", "Our list of phases has no other structure of this formula, so none was compared.", "Its gap is called direct or indirect in the zone of the magnetic cell, which is twice as large as the crystal's primitive cell and folds its bands.", "r²SCAN can choose the wrong magnetic order, or give one to a crystal that really has none."], "caution": "Some of these results are doubtful; see the notes after them.", "values": {"formation_energy_eV_per_atom": -1.474, "energy_above_hull_meV_per_atom": 28, "cohesive_energy_eV_per_atom": 5.78, "band_gap_eV": 0.18, "gap_is_direct": false, "least_direct_gap_eV": 0.38, "density_g_per_cm3": 5.92, "volume_Å3_per_atom": 12.86, "magnetic_order": "antiferromagnetic", "kind_of_order_is_decided_in_this_method": true, "net_moment_μB_per_formula_unit": 0.0, "dimensions_of_bonding": 3, "is_polar": false, "nearest_neighbours_Å": {"Mn–N": 1.87, "Y–N": 2.32}, "neighbours": {"Y": "7 N (1 at 2.32 and 6 at 2.51 Å), 4 Mn at 3.13 Å and 6 Y (2 at 3.32 and 4 at 3.50 Å)", "Mn": "4 N (2 at 1.87 and 2 at 2.01 Å) and 8 Y at 3.13 Å", "N1": "2 Mn at 1.87 Å (180° apart) and 4 Y at 2.51 Å", "N2": "1 Mn at 2.01 Å and 5 Y (1 at 2.32 and 4 at 2.51 Å)"}, "shortest_distances_of_other_pairs_Å": {"Mn–Mn": 3.32}, "lowest_mixture_of_other_formulas": [{"formula": "YN", "space_group": "Fm-3m", "share_of_atoms": 0.667, "formation_energy_eV_per_atom": -1.959, "structure_is_from": "the Materials Project"}, {"formula": "MnN", "space_group": "Fm-3m", "share_of_atoms": 0.333, "formation_energy_eV_per_atom": -0.587, "structure_is_from": "the Materials Project"}], "energy_above_that_mixture_meV_per_atom": 28}, "structure": {"cell": {"a": 3.322, "b": 3.743, "c": 12.404}, "sites": [["Y", "4i", 0, 0, 0.3484], ["Mn", "2a", 0, 0, 0], ["N", "2d", 0.5, 0, 0.5], ["N", "4i", 0, 0, 0.1618]], "relaxed_in": "r²SCAN", "before_relaxation": {"source": "a guess, made by putting other elements into another crystal's structure, and relaxing or resizing it with learned potentials", "space_group": "Immm", "cell": {"a": 3.369, "b": 3.734, "c": 12.358}, "sites": [["Y", "4i", 0, 0, 0.3504], ["Mn", "2a", 0, 0, 0], ["N", "2d", 0.5, 0, 0.5], ["N", "4i", 0, 0, 0.1615]]}}, "notes_on_the_results": {"notes": ["Through its 7 N, Y shares faces with 2 Y, edges with 7 Y and 4 Mn, and corners with 6 Y and 1 Mn. Through its 4 N, Mn shares edges with 8 Y, and corners with 2 Y and 2 Mn (Mn–N–Mn 180°).", "The formation energy is relative to hcp Y (ferromagnetic in r²SCAN, unlike the real metal; the moments lower that metal by about 40 meV per Y atom), antiferromagnetic δ-Mn (lower in r²SCAN than its usual form) and N₂ molecules.", "The relaxed crystal is itself among the listed phases, one built by analogy with a form of Ce₂MnN₃.", "Calculated moments can open a gap as narrow as this crystal's in one that is really a metal, as r²SCAN's do in TaSe₂, though a real gap may also be wider."]}, "run_times": {"relaxation_and_ground_state": ["The learned potential PET-OMat, first guess at the structure, which DFT may not use (6 atoms): 7 s on 4 vCPUs (Intel Xeon).", "r²SCAN single point, 7 runs (6 atoms): from 7 s (576 k-points, light settings) to 19 s (1,125 k-points, spin-polarised) on 4 vCPUs (AMD EPYC), summing to 84 s.", "r²SCAN single point, 9 runs (spin-polarised): from 7 s (12 atoms, 288 k-points, light settings) to 30 s (24 atoms, 144 k-points, light settings) on 16 vCPUs (AMD EPYC), summing to 1.7 min.", "r²SCAN relaxation, 4 runs (spin-polarised): from 10 s (6 atoms, 1,125 k-points, 5 steps) to 20 s (12 atoms, 256 k-points, 6 steps) on 16 vCPUs (AMD EPYC), summing to 57 s.", "r²SCAN single point with band energies, 3 runs (12 atoms, 256 k-points, spin-polarised): from 9 s (bands at 15 k-points) to 25 s (bands at 272 k-points) on 16 vCPUs (AMD EPYC), summing to 45 s.", "Together these used 61 vCPU-minutes."]}}